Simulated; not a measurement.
{"formula": "Zn4(C2O4)(PO4)2·2H2O", "space_group": "P2_1/c", "property": "orbital make-up of the electronic states", "method": {"name": "r²SCAN+rVV10, with Löwdin's projections of the states", "program": "our DFT code", "known_error": "In our tests on 61 crystals, our DFT code and VASP agreed within 0.05 eV on a centre and 1 point on a share nine times in ten, but another choice of orbitals often changes a share by 10 to 60% of itself, and typically moves a centre by 0.1 eV, or by 0.3 for an early metal's d and 0.7 for a metal's p."}, "notes": ["Our DFT code projects the states on free atoms' orbitals, made orthogonal by Löwdin's method, and our own script averages over energy, so counts and shares are approximate.", "A shell's centre is the mean energy of the middle 80% of its filled states, over all its element's atoms, and its marks are the means around their 10% and 90% points. Its count includes its share of the bonds, so a formally empty shell has one too.", "In our tests against measurement (in arXiv:1505.05245 and arXiv:2007.11150), r²SCAN put the d states of Zn and Cd 1.6 to 3.2 eV too high.", "Energies are from the valence-band top, and states are counted down to −12 eV, or −17 for Zn 3d. A shell may have gaps between its marks, so its centre is a mean and needn't be a level. Weight in a distant band can pull a mark far out, and the centre too.", "The shares of the highest filled and the lowest empty state are means over any states that are degenerate with them. Those within 0.3 eV can differ, since a flatter band nearby can outweigh that state.", "The rest of the states lies in shells that aren't named, such as most elements' outer s, or in no orbital, as between the atoms. Most metals' empty p shells aren't projected on, so their neighbours' counts and shares take in part of that weight.", "The remaining notes are on the crystal's structure and ground state.", "The gap in r²SCAN+rVV10 is typically 20 to 30% too narrow, by our tests."], "caution": "Some of these results are doubtful; see the notes after them.", "values": {"filled_shells": {"Zn 3d": {"electrons_per_atom": 10.0, "centre_eV": -3.99, "lower_mark_eV": -5.4, "upper_mark_eV": -2.0}, "H 1s": {"electrons_per_atom": 0.4, "centre_eV": -7.31, "lower_mark_eV": -8.2, "upper_mark_eV": -4.3}, "C 2p": {"electrons_per_atom": 1.8, "centre_eV": -6.64, "lower_mark_eV": -11.1, "upper_mark_eV": -2.7}, "P 3p": {"electrons_per_atom": 1.0, "centre_eV": -5.25, "lower_mark_eV": -6.8, "upper_mark_eV": -2.4}, "O 2p": {"electrons_per_atom": 5.0, "centre_eV": -3.45, "lower_mark_eV": -7.3, "upper_mark_eV": -0.7}}, "shares_within_0.3_eV_of_the_valence_band_top_percent": {"O 2p": 81, "Zn 3d": 16, "C 2p": 1, "the rest": 2}, "shares_within_0.3_eV_of_the_conduction_band_bottom_percent": {"O 2p": 48, "C 2p": 46, "the rest": 6}, "shares_of_the_highest_filled_state_percent": {"O 2p": 77, "Zn 3d": 18, "C 2p": 1, "the rest": 3}, "shares_of_the_lowest_empty_state_percent": {"O 2p": 47, "C 2p": 45, "the rest": 7}}, "structure": {"cell": {"a": 7.792, "b": 4.762, "c": 15.252, "beta": 114.76}, "sites": [["Zn", "4e", 0.0732, 0.0201, 0.368], ["Zn", "4e", 0.3944, 0.5259, 0.3047], ["H", "4e", 0.133, 0.7406, 0.526], ["H", "4e", 0.2883, 0.5243, 0.0396], ["C", "4e", 0.4337, 0.1252, 0.9931], ["P", "4e", 0.1911, 0.5255, 0.6945], ["O", "4e", 0.0366, 0.6398, 0.6003], ["O", "4e", 0.1573, 0.6597, 0.7789], ["O", "4e", 0.1887, 0.2026, 0.6951], ["O", "4e", 0.2068, 0.6668, 0.9946], ["O", "4e", 0.3371, 0.2043, 0.9077], ["O", "4e", 0.3865, 0.644, 0.71], ["O", "4e", 0.4331, 0.2333, 0.0679]], "relaxed_in": "r²SCAN+rVV10", "starting_structure": "a measured one from the Crystallography Open Database"}, "ground_state": {"method": "r²SCAN+rVV10", "program": "our DFT code", "energy_above_hull_meV_per_atom": 24, "magnetic_order": "none"}, "notes_on_the_results": {"notes": ["What a shell has below the lowest energy that is counted, as in the 2s bands of N, O and F, is left out, so its count can be short. That limit may run through a band here, so the marks and centres of C 2p may depend on it."]}, "run_times": {"this_property": ["Our DFT code, r²SCAN+rVV10 single point with density of states (52 atoms, 72 k-points, 336-point k-mesh for the density of states): 1.8 min on 16 vCPUs (AMD EPYC)."]}}